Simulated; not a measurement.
{"formula": "LaAl2", "space_group": "Fd-3m", "property": "relaxed structure and ground state", "method": {"name": "optB86b-vdW", "program": "VASP 6.6.1", "in_general": "The crystal is relaxed with density functional theory in VASP, a plane-wave PAW code, using optB86b-vdW, a nonlocal van der Waals functional, with spin. DFT starts from a learned potential's guess (PET-MAD or PET-OMat) where that lies near the starting structure, and from the starting structure too where the guess goes far. A few collinear magnetic orders are tried wherever a moment survives, and the relaxation keeps the starting symmetry unless such an order lowers it. All this is at 0 K, for perfectly ordered crystals, without zero-point energy, spin–orbit coupling or a Hubbard U. VASP gives the energies, forces and stresses, and our own optimiser moves the atoms and the cell, with the stress corrected for the finite cutoff."}, "values": {"volume_Å3_per_atom": 22.14, "density_g_per_cm3": 4.82, "formation_energy_eV_per_atom": -0.518, "band_gap_eV": 0.0, "magnetic_order": "none"}, "structure": {"origin_choice": 2, "cell": {"a": 8.099}, "sites": [["La", "8a", 0.125, 0.125, 0.125], ["Al", "16d", 0.5, 0.5, 0.5]], "relaxed_in": "optB86b-vdW", "starting_structure": "a calculated one from the Materials Project", "before_relaxation": {"space_group": "Fd-3m", "origin_choice": 2, "cell": {"a": 8.129}, "sites": [["La", "8a", 0.125, 0.125, 0.125], ["Al", "16d", 0.5, 0.5, 0.5]]}}, "notes_on_the_results": {"notes": ["Relaxed LaAl₂: space group Fd-3m, 6 atoms in the primitive cell, 22.14 Å³ per atom, 4.82 g/cm³", "Neighbours: La has 12 Al at 3.36 Å and 4 La at 3.51 Å. Al has 6 Al at 2.86 Å and 6 La at 3.36 Å [icosahedron].", "Formation energy: −0.518 eV per atom, from double hcp La (space group P6_3/mmc) and fcc Al (space group Fm-3m).", "Magnetism: no moments. No lower state came from starting with parallel spins.", "Band gap (optB86b-vdW): none, so it is a metal. The density of states at the Fermi level, averaged over about 0.1 eV, is 0.68 per eV per atom."]}, "run_times": {"this_calculation": ["VASP, optB86b-vdW single point, 4 runs (6 atoms): from 26 s (4×4×4 k-mesh, spin-polarised, light settings) to 77 s (6×6×6 k-mesh, light settings) on 16 vCPUs (AMD EPYC), summing to 2.7 min.", "The learned potential PET-OMat, finite-difference Hessian to precondition DFT's relaxation (6 atoms): 9 s on 4 vCPUs (Intel Xeon).", "VASP, optB86b-vdW relaxation (6 atoms, 5×5×5 k-mesh, 3 steps): 47 s on 16 vCPUs (Intel Xeon).", "VASP, optB86b-vdW single point with band energies (6 atoms, 7×7×7 k-mesh, bands at 47 k-points): 41 s on 16 vCPUs (AMD EPYC).", "Together these used 68 vCPU-minutes."]}}